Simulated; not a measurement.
{"formula": "GaAlAs2", "space_group": "P-4m2", "property": "point defect", "of": {"defect": "Al vacancy"}, "method": {"name": "HSE06 supercell at one k-point, with the atoms relaxed from where r²SCAN left them after a search in PBEsol, and corrected for its size, with r²SCAN's changes of energy in a larger supercell of 96 atoms", "program": "VASP 6.6.1, with our DFT code for the band gap and the permittivities, and pydefect 0.10.1 for the correction", "known_error": "This sort of defect wasn't checked systematically, but donors' levels deeper than 0.1 eV were 0.3 eV from measured ones on average, and anion vacancies' 0.5 eV; those tests had no larger supercell and no relaxation in the hybrid."}, "notes": ["At a charge of −1 or above, the vacancy's holes can bond the anions around it in many ways. So further starting structures brought those anions together, or moved one towards the empty site. The most promising new structures, if any, were also relaxed in r²SCAN, and count where it finds them clearly lower. A still lower one isn't ruled out.", "The remaining notes are on the crystal's structure and ground state.", "The gap in r²SCAN is typically 20 to 30% too narrow, by our tests."], "caution": "Some of these results are doubtful; see the notes after them.", "structure": {"cell": {"a": 4.013, "c": 5.668}, "sites": [["Ga", "1a", 0, 0, 0], ["Al", "1c", 0.5, 0.5, 0.5], ["As", "2g", 0, 0.5, 0.2507]], "relaxed_in": "r²SCAN", "starting_structure": "an ordered model of a disordered alloy, made by putting other elements into a structure from the Materials Project or the Crystallography Open Database and relaxing it with the learned potential PET-OMat"}, "values": {"host_band_gap_eV": 1.84, "stable_charges": [3, 1, -1, -2, -3], "further_charges_may_be_stable": true, "transition_levels": [{"charges": "+3/+1", "above_valence_band_eV": 0.46, "below_conduction_band_eV": 1.38}, {"charges": "+1/-1", "above_valence_band_eV": 0.65, "below_conduction_band_eV": 1.19}, {"charges": "-1/-2", "above_valence_band_eV": 0.86, "below_conduction_band_eV": 0.98}, {"charges": "-2/-3", "above_valence_band_eV": 1.14, "below_conduction_band_eV": 0.71}]}, "ground_state": {"method": "r²SCAN", "program": "our DFT code", "energy_above_hull_meV_per_atom": 4, "magnetic_order": "none"}, "notes_on_the_results": {"notes": ["Charges from +3 to −3 were calculated, in a supercell of 48 atoms whose images lie 10.6 Å apart. There, at one mean-value k-point, away from Γ, VASP relaxed about 32 defect structures with PBEsol, and then, with r²SCAN, the best at each charge that the defect held. A relaxation stops, often at its first step in the second functional, once it is predicted to gain under 4 meV more in the first or 8 meV in the second, and that gain is counted. One that runs out of steps may have up to 50 meV left. The size correction (after Kumagai and Oba) uses a static permittivity of 11.7 to 11.8 by axis.", "VASP then relaxed the perfect cell and seven of the defect's structures in HSE06, on the same lattice. The perfect cell's atoms hardly moved. The valence-band top is the perfect cell's highest level, moved by r²SCAN's step from its k-point to the true top, and the gap of 1.8 eV is HSE06's by our DFT code.", "A hybrid can put a charge's structures and spins in another order than r²SCAN does, and tends to favour bonds between anions. So any other one that r²SCAN had relaxed was to be repeated too, if by r²SCAN's differences of energy it would come within 0.5 eV of being stable in HSE06, or within 0.8 eV where it has more such bonds than r²SCAN's choice. That added two relaxations, at a charge of 0 and −1, but none of them changes the stable states. These states were compared only in the first supercell.", "With r²SCAN, VASP also relaxed the states that are stable or nearly so in a larger supercell, of 96 atoms whose images lie 13.9 Å apart, and corrected them likewise. That changed their energies by +0.04 eV at +3, +0.05 eV at +2, +0.09 eV at +1, 0.00 eV at 0, +0.01 eV at −1, +0.03 eV at −2 and −0.08 eV at −3. HSE06 wasn't run in that cell, and its energies at those charges are given the same changes. A still larger cell might move a level by up to as much again, either way.", "As the Fermi level rises through the gap, the defect's charge goes from +3 to +1, then −1, then −2, then −3. (+3/+1) lies 0.46 eV above the valence-band top and 1.38 eV below the conduction-band bottom. It takes more than one electron at once, but there the charge +2 lies 0.08 eV higher, so near that a negative U isn't shown. (+1/−1) lies 0.65 eV above the valence-band top and 1.19 eV below the conduction-band bottom. It takes more than one electron at once (negative U), and there the charge 0 lies 0.13 eV higher. (−1/−2) lies 0.86 eV above the valence-band top and 0.98 eV below the conduction-band bottom. (−2/−3) lies 1.14 eV above the valence-band top and 0.71 eV below the conduction-band bottom.", "Counting from the valence-band top, the study from r²SCAN's energies, in the same gap, has (+3/+1) at 0.36 eV; (+1/−1) at 0.57 eV; (−1/−2) at 0.64 eV; (−2/−3) at 1.15 eV.", "At a charge of −3, its 4 nearest As (at first 2.45 Å away) move about 0.25 Å inwards. At a charge of −2, with one unpaired electron and 57% of the atoms' spin on two As, its 4 nearest As (at first 2.45 Å away) move about 0.2 Å inwards. At a charge of −1, with two unpaired electrons and 53% of the atoms' spin on two As, its 4 nearest As (at first 2.45 Å away) move by 0.1 to 0.3 Å inwards. At a charge of +1, one As atom nearby moves 2.3 Å, into the empty site, and then has 3 As at 2.49 Å. At a charge of +3, one As atom nearby moves 2.2 Å, into the empty site, and then has 3 As at 2.47 Å.", "The defect's own relaxation in HSE06 gained 0.01 eV at +3, 0.01 eV at +2, 0.01 eV at +1, 0.01 eV at 0, 0.01 eV at −1, 0.01 eV at −2 and 0.01 eV at −3. At a charge of −1 a carrier has a wide orbital, which in so small a cell gains up to 0.12 eV too much by exchange with itself, so it may be bound that much less.", "The following capture's numbers are only for information, and aren't settled, since a carrier has a wide orbital, which so small a cell confines. At a charge of −1 the defect can capture an electron from the conduction-band bottom, which frees 0.98 eV. The atoms then move, by 2.5 amu^½ Å in mass-weighted distance, and give 0.19 eV to phonons, so the emission peaks at 0.79 eV. Of that relaxation, 0.05 eV is the correction for the cell's size, mostly for the ions' polarisation beyond it. The motion and its forces are only those within the cell. By the forces that set off that motion, the phonons' mean energy is 21 meV, and so the Huang–Rhys factor is 9.2. That makes the band 0.15 eV wide at half its height in the cold, and 0.24 eV at 300 K. The two states' parabolas cross 0.79 eV up, which is the classical barrier to capture without light. Any error in HSE06's gap passes into these energies.", "Where this defect's charge is +3, an atom has left its site, or a carrier lies some way off, so the defect has no clear centre. The size correction's point charge is then put at whichever of several places, among the defect's parts, makes the correction largest. One point charge describes so extended a defect only roughly, so that energy and its levels are less sure.", "Each charge's spin was chosen at a k-point that splits degenerate levels, and in PBEsol unless another came close there, so a higher one may be the true one. At a charge of +1 and +3 it has in effect become As on Al's site beside a vacancy of As. No barrier to that change was calculated, so a plain vacancy may persist, with other levels. Only the nearest neighbours are listed, so longer bonds may be left out.", "Another form of this crystal is 1 meV per atom lower, so this one may be unstable to a distortion that this supercell can't hold."]}, "run_times": {"this_property": ["Our DFT code, r²SCAN single point (4 atoms, 96 k-points): 5 s on 4 vCPUs (AMD EPYC).", "Our DFT code, HSE06 single point with band energies (4 atoms, 245 k-points, bands at 2 k-points): 21 s on 16 vCPUs (AMD EPYC).", "Our DFT code, r²SCAN single point with band energies (4 atoms, 245 k-points, bands at 4 k-points): 5 s on 4 vCPUs (AMD EPYC).", "Our DFT code, r²SCAN DFPT Γ-point phonons, permittivity and Born charges with their ground state (4 atoms, 150 k-points, 968-point k-mesh for the density and further k-points of its own for the field's response): 52 s on 4 vCPUs (AMD EPYC).", "pydefect, finite-size charge corrections, 50 runs: 2 to 4 s each on 4 vCPUs, summing to 2.0 min.", "Its runs, timed or not, include those on the perfect crystal, and the semilocal search for the defect's structures."]}}